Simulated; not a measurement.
{"formula": "La3Sc2", "space_group": "R-3m", "property": "Bader charges", "method": {"name": "r²SCAN, with Bader's analysis of the density", "program": "our DFT code", "known_error": "In our tests on over 100 crystals, our DFT code's and VASP's mean charges of an element differed by 0.01 e in the median, and by about 0.3 e at most, in perchlorates, where our DFT code's match a calculation with all the electrons."}, "notes": ["Sites are numbered by element in the order of the structure's list, and are given only where an element's atoms differ by 0.05 e or more.", "A Bader charge is not an oxidation state: in a salt it's usually smaller, and in an alloy it also counts how the atoms share the space.", "Our own script averages the atoms' charges, and gives any maximum of the density on a bond between two like atoms of a non-metal or metalloid to those atoms.", "Electrons between the atoms, as in an electride, count as an atom's unless the density has a maximum there."], "caution": "The crystal's structure or ground state is in some doubt; see the notes after the results.", "structure": {"cell": {"a": 3.595, "c": 42.784}, "sites": [["La", "3a", 0, 0, 0], ["La", "6c", 0, 0, 0.2039], ["Sc", "6c", 0, 0, 0.398]], "relaxed_in": "r²SCAN", "starting_structure": "a calculated one from the Alexandria database"}, "values": {"mean_charges_e": {"La": -0.03, "Sc": 0.04}, "charges_of_unlike_sites_e": {"La1": -0.07, "La2": -0.01}, "mean_basin_volumes_Å3": {"La": 34.8, "Sc": 27.6}}, "ground_state": {"method": "r²SCAN", "program": "our DFT code", "energy_above_hull_meV_per_atom": 87, "magnetic_order": "antiferromagnetic"}, "notes_on_the_results": {"notes": ["The remaining notes are on the crystal's structure and ground state.", "DFT often gives a metal weak moments that the real one lacks, so this one's may not be real."]}, "run_times": {"this_property": ["Our DFT code, r²SCAN single point with Bader charges (10 atoms, 392 k-points, spin-polarised): 27 min on 16 vCPUs (Intel Xeon)."]}}